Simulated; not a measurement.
{"material": "amorphous SiO₂/largely crystalline HfO₂ with an oxide layer of 75% Nb and 25% Ta", "family": "dipole layers between amorphous silica and largely crystalline hafnia", "design": {"dopant": "Ta", "codopant": "Nb", "share": 75}, "added_cations_1e14_per_cm2": {"Nb": 5.44, "Ta": 1.81}, "method": "Learned potentials made this structure. NEP89 quenched the two films, and PET-MAD relaxed them, and then, with every mass set to 25 u, melted the middle of the stack at 5000 K, held it at 3200 K for 4.5 ps, cooled it to 1400 K in 9 ps and then to 100 K, and relaxed it. r²SCAN at 500 eV (PAW, Γ point, dipole correction) then relaxed it for up to 12 steps, towards 0.12 eV/Å. Atoms tagged 0 stayed where the potentials put them, and those tagged 2 moved as one body. The undoped stacks' and crystalline oxides' values were calculated beforehand in the DFT code, with the same PAW files. A threshold shift is the vacuum step of a blank, which is the same stack with a layer of HfO₂, less this stack's.", "check_against_measurements": "This method missed its check: for six elements, differences between mean shifts were 0.32 V off, where 0.25 was allowed and predicting no change gives 0.44. That supports a large change's direction, and not its size. The other quantities are unchecked. No measured shift was compared for Nb.", "limits": "There is no silicon channel, gate metal or fixed charge, and the layer was put at the interface by hand. The potentials have no explicit long-range electrostatics. PET-MAD's energies favour large dipoles more than r²SCAN's do, so it probably exaggerates differences between layers. The slab's free faces can set its gap. The melt's height is fixed by an assumed volume for each oxide, which the added thickness mostly repeats.", "note": "This is one small glass. Its step scatters from glass to glass by 0.6 to 1.2 V, depending on the layer, so only the mean of many is a prediction. A state's shares are as the DFT code divides it among the atoms, and another division would give other shares.", "zero_of_the_shifts": "The blank only adds HfO₂ to HfO₂, which should shift nothing, yet its vacuum step lies 0.26 ± 0.05 V from that of the stack with no layer, for an unknown cause. So the zero of these shifts is unsure by about that much, and those from the blank were mostly more negative than the measured ones.", "threshold_shift_of_all_cells_V": {"mean": -0.292, "standard_error": 0.065, "cells": 128, "mean_from_the_stack_with_no_layer": -0.027}, "r2SCAN": {"vacuum_step_hafnia_less_silica_eV": -1.941, "slab_gap_eV": 3.023, "highest_filled_state_shares": {"Si": 0.0, "O": 0.95, "Hf": 0.01, "Nb": 0.02, "Ta": 0.02}, "lowest_empty_state_shares": {"Si": 0.0, "O": 0.34, "Hf": 0.07, "Nb": 0.59, "Ta": 0.0}, "threshold_shift_V": 0.314, "largest_force_left_eV_per_angstrom": 0.065, "dopants": {"Nb": {"effective_coordination_number": 4.64, "oxygen_bond_angstrom": 1.909, "share_of_its_oxygens_on_Si": 0.12, "share_of_its_oxygens_on_Hf": 0.58}, "Ta": {"effective_coordination_number": 4.76, "oxygen_bond_angstrom": 1.915, "share_of_its_oxygens_on_Si": 0.33, "share_of_its_oxygens_on_Hf": 0.11}}, "Si_O_Si_bridges": 45, "oxygens_on_one_Si": 6, "O_O_bonds": 0}, "structure_from_the_learned_potentials": {"cell_angstrom": [10.5, 10.5, 30.0], "elements": "Si Si O O Si O O Si O Si Si Si O O O O Si Si O O O O Si O O O O O Si O Si O O O O O Si O Si O Si O O O O O O O O O Si O Si Si Si Si O Si O O O O O Si Si O O O O O O Si O O O O O O Hf O O O O O Hf O O Hf O Hf O O Hf O O O Hf Hf O Hf Hf O O Hf O O O O Hf Hf O Hf Hf Hf O O O O Hf O O O O O O O Hf O Hf Hf O O Hf O O O O Hf Hf Hf O Hf O O O Nb Ta Ta O O O Nb O O O O O O O O O O O O O Nb O Nb O Nb Nb O", "tags": "1001111011100101110100101010010110101001110001111110100011100001001110101122122121122222211111211212222112122221212111122211111121222121212111221111111111111111111111111111", "positions_angstrom": [[8.2, 4.745, 13.853], [10.06, 7.42, 6.409], [2.42, 7.739, 7.548], [3.607, 8.305, 9.972], [9.244, 1.109, 11.753], [0.526, 3.492, 9.476], [6.124, 5.894, 10.04], [6.4, 3.985, 6.956], [4.113, 1.556, 11.991], [2.52, 1.708, 11.882], [7.324, 1.714, 14.051], [7.18, 6.887, 6.103], [9.618, 8.591, 7.461], [3.583, 1.462, 15.695], [2.889, 2.609, 8.472], [0.623, 9.28, 9.662], [0.6, 3.586, 11.085], [7.391, 4.897, 9.637], [6.654, 5.325, 6.013], [0.242, 5.08, 11.569], [2.307, 5.9, 5.752], [6.117, 7.909, 5.372], [5.461, 4.658, 10.94], [0.992, 3.598, 6.946], [4.18, 4.16, 10.103], [8.722, 7.001, 5.543], [9.894, 7.579, 11.385], [6.251, 1.048, 8.52], [8.091, 9.01, 7.826], [5.08, 4.782, 12.49], [3.432, 8.661, 8.398], [1.988, 0.77, 10.674], [1.321, 4.617, 16.855], [0.709, 1.144, 8.393], [6.817, 3.733, 10.684], [4.889, 4.062, 7.525], [9.442, 6.029, 11.378], [2.571, 5.163, 8.226], [4.986, 8.916, 5.997], [1.752, 8.717, 11.92], [1.522, 0.073, 9.283], [10.047, 10.206, 11.798], [0.806, 8.001, 5.505], [0.138, 6.085, 7.17], [6.625, 2.439, 6.375], [6.054, 0.089, 11.007], [8.287, 1.233, 10.443], [8.322, 5.648, 12.502], [10.128, 2.462, 11.728], [8.791, 5.617, 9.95], [3.296, 8.319, 11.578], [2.778, 10.134, 8.391], [0.308, 8.91, 11.22], [1.266, 2.675, 8.281], [3.678, 4.028, 8.592], [6.469, 0.862, 6.895], [3.415, 6.77, 12.015], [5.115, 0.319, 12.295], [7.394, 3.328, 13.756], [7.447, 4.266, 8.155], [7.717, 10.283, 6.839], [4.834, 8.659, 7.604], [3.55, 8.438, 5.311], [7.062, 0.388, 9.801], [1.484, 5.181, 7.0], [7.299, 7.582, 7.589], [2.105, 3.237, 11.565], [7.761, 9.493, 9.32], [8.496, 1.054, 13.175], [5.354, 0.035, 5.97], [4.256, 9.414, 12.383], [2.321, 7.546, 5.933], [2.61, 0.818, 21.018], [2.668, 4.374, 20.981], [3.696, 4.344, 24.638], [6.142, 7.838, 24.686], [7.812, 0.853, 21.06], [6.462, 6.086, 22.874], [7.578, 0.838, 23.154], [3.66, 4.104, 18.168], [3.741, 6.083, 22.677], [4.078, 6.748, 16.918], [2.581, 7.994, 21.03], [8.995, 9.586, 22.677], [7.579, 4.337, 23.16], [8.949, 7.838, 24.634], [3.695, 0.839, 24.629], [2.33, 7.835, 23.155], [6.137, 0.834, 24.679], [1.627, 4.578, 18.894], [9.727, 6.439, 16.288], [1.799, 8.001, 17.335], [9.253, 9.509, 20.575], [0.279, 6.181, 18.992], [8.943, 0.84, 24.63], [5.123, 7.894, 20.747], [1.364, 7.864, 19.316], [10.243, 6.086, 24.263], [10.36, 7.785, 20.859], [2.33, 4.337, 23.16], [4.995, 9.584, 24.257], [6.46, 2.588, 22.871], [1.215, 9.587, 22.876], [6.688, 4.387, 19.353], [7.707, 1.536, 15.661], [6.141, 4.333, 24.689], [2.743, 6.265, 19.212], [8.989, 2.591, 22.677], [4.992, 6.085, 24.265], [2.327, 0.838, 23.158], [3.74, 2.594, 22.679], [9.414, 5.979, 20.504], [7.582, 7.836, 23.159], [3.717, 2.596, 20.493], [1.211, 6.086, 22.868], [0.095, 9.498, 19.046], [7.149, 7.548, 17.27], [7.752, 9.78, 19.15], [9.182, 2.503, 20.487], [8.947, 4.344, 24.635], [3.743, 9.584, 22.673], [1.21, 2.587, 22.868], [10.332, 0.857, 20.832], [8.955, 3.968, 16.931], [5.168, 4.103, 20.636], [10.406, 4.089, 20.236], [1.197, 0.726, 19.264], [7.841, 7.792, 20.851], [10.242, 9.586, 24.264], [4.103, 6.028, 20.604], [0.892, 7.834, 24.685], [0.886, 0.838, 24.687], [4.992, 2.587, 24.264], [2.049, 2.569, 19.283], [0.89, 4.334, 24.685], [7.947, 4.311, 21.001], [3.699, 7.837, 24.628], [3.968, 9.564, 20.641], [10.241, 2.587, 24.262], [6.575, 7.938, 19.227], [8.124, 5.853, 18.934], [3.821, 0.404, 17.47], [6.466, 9.585, 22.866], [8.989, 6.088, 22.677], [6.479, 4.578, 17.278], [1.876, 0.98, 15.188], [0.694, 5.4, 15.279], [3.683, 5.608, 13.543], [5.22, 0.8, 20.997], [5.339, 9.699, 18.918], [5.983, 0.873, 13.59], [8.033, 6.006, 16.767], [4.878, 1.729, 18.716], [1.824, 0.738, 17.275], [7.463, 2.441, 19.11], [3.989, 7.167, 14.469], [0.126, 1.921, 15.614], [5.56, 6.108, 19.148], [4.208, 9.366, 16.369], [9.901, 1.768, 18.468], [1.933, 9.68, 15.005], [2.762, 9.789, 19.035], [4.398, 4.579, 15.141], [7.449, 5.652, 14.988], [2.041, 4.774, 13.97], [9.204, 2.226, 16.733], [9.748, 4.534, 14.334], [4.628, 5.037, 16.906], [1.402, 7.058, 14.931], [2.886, 8.086, 15.873], [6.466, 0.761, 19.593], [1.866, 1.353, 13.321]]}, "structure_after_r2SCAN": {"cell_angstrom": [10.5, 10.5, 30.0], "elements": "Si Si O O Si O O Si O Si Si Si O O O O Si Si O O O O Si O O O O O Si O Si O O O O O Si O Si O Si O O O O O O O O O Si O Si Si Si Si O Si O O O O O Si Si O O O O O O Si O O O O O O Hf O O O O O Hf O O Hf O Hf O O Hf O O O Hf Hf O Hf Hf O O Hf O O O O Hf Hf O Hf Hf Hf O O O O Hf O O O O O O O Hf O Hf Hf O O Hf O O O O Hf Hf Hf O Hf O O O Nb Ta Ta O O O Nb O O O O O O O O O O O O O Nb O Nb O Nb Nb O", "tags": "1001111011100101110100101010010110101001110001111110100011100001001110101122122121122222211111211212222112122221212111122211111121222121212111221111111111111111111111111111", "positions_angstrom": [[8.113, 4.673, 13.809], [10.06, 7.42, 6.409], [2.42, 7.739, 7.548], [3.6, 8.279, 9.962], [9.23, 1.073, 11.754], [0.536, 3.485, 9.488], [6.112, 5.885, 10.045], [6.4, 3.985, 6.956], [4.084, 1.497, 11.996], [2.494, 1.668, 11.892], [7.279, 1.653, 14.015], [7.18, 6.887, 6.103], [9.618, 8.591, 7.461], [3.535, 1.306, 15.693], [2.889, 2.609, 8.472], [0.613, 9.264, 9.652], [0.589, 3.555, 11.096], [7.377, 4.891, 9.635], [6.654, 5.325, 6.013], [0.206, 5.042, 11.587], [2.307, 5.9, 5.752], [6.117, 7.909, 5.372], [5.454, 4.643, 10.939], [0.992, 3.598, 6.946], [4.17, 4.151, 10.106], [8.722, 7.001, 5.543], [9.872, 7.551, 11.385], [6.251, 1.048, 8.52], [8.091, 9.01, 7.826], [5.071, 4.748, 12.49], [3.432, 8.661, 8.398], [1.957, 0.747, 10.679], [1.246, 4.521, 16.827], [0.709, 1.144, 8.393], [6.808, 3.72, 10.674], [4.889, 4.062, 7.525], [9.419, 6.002, 11.376], [2.571, 5.163, 8.226], [4.986, 8.916, 5.997], [1.733, 8.668, 11.905], [1.51, 0.061, 9.277], [10.032, 10.171, 11.794], [0.806, 8.001, 5.505], [0.138, 6.085, 7.17], [6.625, 2.439, 6.375], [6.007, 0.049, 10.976], [8.257, 1.212, 10.462], [8.283, 5.618, 12.491], [10.121, 2.421, 11.726], [8.78, 5.602, 9.944], [3.273, 8.262, 11.561], [2.778, 10.134, 8.391], [0.293, 8.879, 11.204], [1.266, 2.675, 8.281], [3.678, 4.028, 8.592], [6.469, 0.862, 6.895], [3.38, 6.704, 11.984], [5.083, 0.252, 12.274], [7.313, 3.258, 13.679], [7.447, 4.266, 8.155], [7.717, 10.283, 6.839], [4.834, 8.659, 7.604], [3.55, 8.438, 5.311], [7.042, 0.37, 9.8], [1.484, 5.181, 7.0], [7.299, 7.582, 7.589], [2.096, 3.208, 11.59], [7.756, 9.484, 9.32], [8.486, 1.011, 13.178], [5.354, 0.035, 5.97], [4.233, 9.346, 12.376], [2.321, 7.546, 5.933], [2.546, 0.659, 20.995], [2.582, 4.233, 20.964], [3.629, 4.188, 24.619], [6.074, 7.682, 24.667], [7.737, 0.706, 21.036], [6.394, 5.93, 22.855], [7.511, 0.682, 23.134], [3.554, 3.94, 18.165], [3.673, 5.927, 22.658], [3.897, 6.57, 16.877], [2.503, 7.841, 21.01], [8.928, 9.43, 22.658], [7.512, 4.181, 23.141], [8.882, 7.682, 24.615], [3.628, 0.683, 24.61], [2.263, 7.679, 23.136], [6.069, 0.677, 24.66], [1.52, 4.432, 18.866], [9.614, 6.322, 16.289], [1.674, 7.885, 17.326], [9.172, 9.369, 20.559], [0.165, 6.029, 18.977], [8.876, 0.684, 24.611], [5.043, 7.74, 20.717], [1.259, 7.704, 19.302], [10.176, 5.93, 24.244], [10.275, 7.638, 20.848], [2.263, 4.181, 23.141], [4.928, 9.428, 24.238], [6.393, 2.432, 22.852], [1.148, 9.43, 22.856], [6.591, 4.248, 19.328], [7.634, 1.496, 15.632], [6.073, 4.177, 24.67], [2.633, 6.115, 19.194], [8.922, 2.435, 22.658], [4.925, 5.928, 24.246], [2.259, 0.682, 23.139], [3.672, 2.438, 22.66], [9.308, 5.84, 20.485], [7.514, 7.68, 23.14], [3.617, 2.457, 20.467], [1.144, 5.929, 22.849], [0.004, 9.355, 19.042], [7.008, 7.41, 17.239], [7.658, 9.615, 19.157], [9.097, 2.351, 20.46], [8.88, 4.188, 24.616], [3.676, 9.428, 22.654], [1.142, 2.43, 22.849], [10.252, 0.718, 20.816], [8.865, 3.88, 16.979], [5.078, 3.945, 20.609], [10.302, 3.946, 20.225], [1.114, 0.576, 19.239], [7.764, 7.63, 20.855], [10.175, 9.429, 24.245], [4.0, 5.875, 20.575], [0.824, 7.678, 24.666], [0.819, 0.682, 24.668], [4.925, 2.43, 24.245], [1.92, 2.433, 19.304], [0.823, 4.178, 24.666], [7.85, 4.164, 20.974], [3.632, 7.681, 24.609], [3.881, 9.405, 20.614], [10.174, 2.431, 24.243], [6.5, 7.756, 19.22], [7.986, 5.767, 18.932], [3.741, 0.257, 17.453], [6.399, 9.429, 22.847], [8.922, 5.932, 22.658], [6.361, 4.445, 17.258], [1.802, 0.897, 15.186], [0.587, 5.298, 15.261], [3.593, 5.502, 13.497], [5.164, 0.618, 21.013], [5.254, 9.553, 18.894], [5.962, 0.785, 13.565], [7.916, 5.885, 16.736], [4.754, 1.57, 18.744], [1.749, 0.636, 17.27], [7.34, 2.285, 19.084], [3.842, 7.051, 14.452], [0.058, 1.863, 15.629], [5.433, 5.95, 19.116], [4.094, 9.197, 16.376], [9.794, 1.628, 18.456], [1.823, 9.599, 15.011], [2.674, 9.64, 19.013], [4.283, 4.463, 15.104], [7.338, 5.544, 14.954], [1.934, 4.705, 13.946], [9.118, 2.138, 16.726], [9.641, 4.425, 14.328], [4.502, 4.882, 16.879], [1.23, 6.979, 14.914], [2.747, 7.963, 15.854], [6.371, 0.599, 19.591], [1.841, 1.297, 13.33]]}, "run_times": ["melt and quench of 2 cells with the learned potential PET-MAD, 64 runs (172 atoms): 2,526 to 6,703 s each on 4 vCPUs (AMD EPYC, Intel Xeon).", "r²SCAN relaxation, 128 runs (172 atoms): 105 to 1,336 s each on 16 vCPUs (AMD EPYC, Intel Xeon).", "HSE06 single point, 4 runs (172 atoms): 536 to 884 s each on 16 vCPUs (AMD EPYC)."]}